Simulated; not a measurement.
{"formula": "Sr2Au3Sn4Bi", "space_group": "P-4m2", "property": "Bader charges", "method": {"name": "r²SCAN, with Bader's analysis of the density", "program": "our DFT code", "known_error": "In our tests on over 100 crystals, our DFT code's and VASP's mean charges of an element differed by 0.01 e in the median, and by about 0.3 e at most, in perchlorates, where our DFT code's match a calculation with all the electrons."}, "notes": ["Sites are numbered by element in the order of the structure's list, and are given only where an element's atoms differ by 0.05 e or more.", "A Bader charge is not an oxidation state: in a salt it's usually smaller, and in an alloy it also counts how the atoms share the space.", "Our own script averages the atoms' charges, and gives any maximum of the density on a bond between two like atoms of a non-metal or metalloid to those atoms.", "Electrons between the atoms, as in an electride, count as an atom's unless the density has a maximum there.", "The values leave out spin–orbit coupling.", "The remaining notes are on the crystal's structure and ground state.", "r²SCAN puts grey tin, the reference for Sn, about 0.1 eV per atom too far below white tin, the metal (against the real difference in Mehl et al., arXiv:2010.07168). So a metal's formation energy can be about 0.1 eV too high for each Sn atom, as our fit to measured intermetallics also finds, with a wide scatter. That changes its energy above the hull only where elemental Sn is a competing phase."], "structure": {"cell": {"a": 4.86, "c": 11.503}, "sites": [["Sr", "2g", 0, 0.5, 0.2618], ["Au", "1a", 0, 0, 0], ["Au", "2g", 0, 0.5, 0.6234], ["Sn", "1c", 0.5, 0.5, 0.5], ["Sn", "1d", 0, 0, 0.5], ["Sn", "2g", 0, 0.5, 0.8547], ["Bi", "1b", 0.5, 0.5, 0]], "relaxed_in": "r²SCAN", "starting_structure": "a calculated one from the Alexandria database"}, "values": {"mean_charges_e": {"Sr": 1.45, "Au": -1.1, "Sn": 0.14, "Bi": -0.16}, "charges_of_unlike_sites_e": {"Au1": -0.93, "Au2": -1.18, "Sn1": 0.21, "Sn2": 0.24, "Sn3": 0.05}, "mean_basin_volumes_Å3": {"Sr": 21.6, "Au": 30.1, "Sn": 26.7, "Bi": 31.4}}, "ground_state": {"method": "r²SCAN", "program": "our DFT code", "energy_above_hull_meV_per_atom": 99, "magnetic_order": "none"}, "run_times": {"this_property": ["Our DFT code, r²SCAN single point with Bader charges (10 atoms, 294 k-points): 38 s on 4 vCPUs (AMD EPYC)."]}}